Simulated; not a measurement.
{"pair": "Cl–Cs", "atomic_numbers": [17, 55], "series": ["Short-range repulsion between Cl and another atom", "Short-range repulsion between Cs and another atom"], "about": "The energy of two neutral atoms as they're pushed together, over that of the separate atoms in the same method. It sets how an ion scatters and slows in plasma etching, sputtering and implantation. Each value is that of the lowest electronic state found with the nuclei at rest. A real collision can be too fast to stay in that state, and can eject electrons, and in a solid the neighbours change the last few eV.", "method": "All-electron calculations in PySCF, spin-unrestricted, with scalar relativity (spin-free X2C), Gaussian nuclei, density fitting and no spin–orbit coupling. The basis is Dyall's uncontracted all-electron triple-zeta one, to which we added even-tempered diffuse functions, and d and f functions in its gaps. It has no counterpoise correction. Of the functionals, r²SCAN is the main one, and only ωB97M-V has a term for dispersion.", "search": "At each distance r²SCAN searched the spins and the numbers of filled σ, π, δ and φ orbitals, in the like double-zeta basis, with real orbitals and the symmetry C2v. It moved one electron at a time, tried the neighbouring distances' configurations and orbitals, and tried opposite spins on the two atoms. The other methods ranked up to twelve of its configurations within 2 eV of its lowest, in that basis. Its own lowest few and each of theirs were then run in the triple-zeta basis, where each method gives its lowest. They all start from r²SCAN's orbitals, so they can miss a state that it puts higher or lacks, as where Hartree–Fock would part the two spins further, or slide into another of the same symmetry. No solution's stability was tested, so one may be a saddle point, and too high. For each free atom, up to eight within 2 eV were run in every method. A d-block atom was also run from every high-spin filling of its s and d orbitals, and of their hybrids. Under about 100 eV, Hartree–Fock then made a like search of its own for the pair, and gives the lower of its two results. MP2 and CCSD(T) weren't run on that search's states.", "correlated_methods": "CCSD(T) is unrestricted MP2 in the triple-zeta basis, plus the difference between CCSD(T) and MP2 in the double-zeta one, without its highest empty orbitals. For the pair it's the lowest over the configurations that are lowest in r²SCAN, ωB97M-V or MP2. A run with an amplitude over 0.6 has broken down, and isn't counted, for the pair or for an atom. CCSD(T) also needs the same Hartree–Fock determinant in both bases. So under 100 eV it isn't given where a jump in the difference between their MP2 correlation energies suggests otherwise, as at about 0.2% of points. MP2 and CCSD(T) correlate the outer 26 of the 72 electrons, and are given only at distances where a gap still lies between those and the rest. In MP2 tests of four heavy pairs that freeze shallow shells, that raised the repulsion by up to 4% at 20 to 110 eV, and by up to 16% at a few eV.", "formulas": "ZBL, Kr–C and Molière aren't calculations of this pair. They're the general screened Coulomb formulas that simulators of sputtering and implantation use, with the last two on Firsov's screening length, as in SDTrimSP's manual (Mutzke et al., report IPP 2019-02).", "numerical_checks": "A sample of 89 pairs was searched again, about twice as widely. Atoms with open d shells are the hardest to search, and there is one such atom in 39 of those pairs, and two in 14. Of the sample's 1845 distances, the second search was over 0.05 eV lower at 5 (at worst by 0.08 eV, for Mg–La at 2.2 Å, or 4% of its energy of 2.11 eV), and the first at 4 (at worst by 0.12 eV, for Br–Zr at 2 Å, or 7.1% of its energy of -1.67 eV). At 24 test geometries of 12 pairs, a much finer grid, exact integrals on the same density, and dropping fewer nearly dependent functions each moved r²SCAN's repulsion by at most 0.004 eV, and at most 0.7%.", "lab_check": "This sort of pair hasn't been checked against measurements, which we have only for pairs of noble gases. Pairs of noble gases missed our check against 26 curves of 14 pairs, which were fitted to the scattering of fast beams between 1954 and 1974, and mostly come from one review (Leonas, Sov. Phys. Usp. 15, 266 (1973)). At the middles of those curves, from 0.4 to 78 eV, r²SCAN's closest approach is off by a mean 5.4% (the mark was 5%, the signed mean is +3.7% and the worst 13%), CCSD(T)'s by 5.4% and the ZBL formula's by 9.7%. In its changes between pairs, of a mean 0.61 Å, r²SCAN is off by 21% (the mark was a third), with the right sign in 219 of the 222 over 0.1 Å.", "free_atoms_in_r²SCAN": {"Cl": {"spin": 1, "highest_filled_level_eV": -8.44}, "Cs": {"spin": 1, "highest_filled_level_eV": -2.32}}, "energies_eV": [{"distance_Å": 0.25, "r²SCAN": 9631.0, "LDA": 9607.4, "PBE0": 9627.4, "ωB97M-V": 9632.7, "Hartree–Fock": 9650.2, "ZBL": 9722.9, "Kr–C": 9418.8, "Molière": 9448.7}, {"distance_Å": 0.3, "r²SCAN": 6364.3, "LDA": 6344.8, "PBE0": 6361.4, "ωB97M-V": 6366.1, "Hartree–Fock": 6381.5, "ZBL": 6300.2, "Kr–C": 6132.0, "Molière": 6377.5}, {"distance_Å": 0.35, "r²SCAN": 4288.9, "LDA": 4272.5, "PBE0": 4286.5, "ωB97M-V": 4290.3, "Hartree–Fock": 4303.3, "ZBL": 4261.4, "Kr–C": 4157.9, "Molière": 4504.3}, {"distance_Å": 0.4, "r²SCAN": 3010.9, "LDA": 2996.4, "PBE0": 3009.3, "ωB97M-V": 3012.5, "Hartree–Fock": 3025.8, "MP2": 3019.7, "CCSD(T)": 3020.3, "ZBL": 2980.7, "Kr–C": 2908.4, "Molière": 3284.1}, {"distance_Å": 0.45, "r²SCAN": 2193.5, "LDA": 2180.3, "PBE0": 2192.4, "ωB97M-V": 2195.2, "Hartree–Fock": 2208.8, "MP2": 2202.3, "CCSD(T)": 2203.1, "ZBL": 2142.0, "Kr–C": 2085.9, "Molière": 2450.0}, {"distance_Å": 0.5, "r²SCAN": 1648.3, "LDA": 1636.8, "PBE0": 1647.6, "ωB97M-V": 1650.0, "Hartree–Fock": 1662.8, "MP2": 1656.9, "CCSD(T)": 1657.7, "ZBL": 1573.5, "Kr–C": 1527.3, "Molière": 1858.9}, {"distance_Å": 0.6, "r²SCAN": 965.3, "LDA": 956.0, "PBE0": 964.9, "ωB97M-V": 966.9, "Hartree–Fock": 978.6, "MP2": 972.6, "CCSD(T)": 973.4, "ZBL": 894.4, "Kr–C": 860.9, "Molière": 1109.0}, {"distance_Å": 0.7, "r²SCAN": 584.8, "LDA": 577.8, "PBE0": 584.9, "ωB97M-V": 586.4, "Hartree–Fock": 596.2, "MP2": 590.4, "CCSD(T)": 591.1, "ZBL": 535.6, "Kr–C": 511.1, "Molière": 683.6}, {"distance_Å": 0.8, "r²SCAN": 379.4, "LDA": 374.0, "PBE0": 379.7, "ωB97M-V": 380.9, "Hartree–Fock": 388.5, "MP2": 383.7, "CCSD(T)": 384.2, "ZBL": 333.4, "Kr–C": 315.6, "Molière": 430.9}, {"distance_Å": 0.9, "r²SCAN": 257.1, "LDA": 252.8, "PBE0": 257.2, "ωB97M-V": 258.3, "Hartree–Fock": 264.6, "MP2": 259.7, "CCSD(T)": 260.3, "ZBL": 213.9, "Kr–C": 200.6, "Molière": 276.1}, {"distance_Å": 1.0, "r²SCAN": 177.7, "LDA": 174.0, "PBE0": 177.7, "ωB97M-V": 178.7, "Hartree–Fock": 184.4, "MP2": 179.7, "CCSD(T)": 180.2, "ZBL": 140.7, "Kr–C": 130.4, "Molière": 179.1}, {"distance_Å": 1.1, "r²SCAN": 123.6, "LDA": 120.3, "PBE0": 123.4, "ωB97M-V": 124.3, "Hartree–Fock": 129.4, "MP2": 125.0, "CCSD(T)": 125.6, "ZBL": 94.45, "Kr–C": 86.22, "Molière": 117.4}, {"distance_Å": 1.2, "r²SCAN": 85.3, "LDA": 82.61, "PBE0": 85.26, "ωB97M-V": 86.18, "Hartree–Fock": 90.1, "MP2": 86.44, "CCSD(T)": 86.91, "ZBL": 64.61, "Kr–C": 57.76, "Molière": 77.62}, {"distance_Å": 1.3, "r²SCAN": 58.35, "LDA": 55.83, "PBE0": 58.31, "ωB97M-V": 58.76, "Hartree–Fock": 62.6, "MP2": 58.76, "CCSD(T)": 59.27, "ZBL": 44.94, "Kr–C": 39.1, "Molière": 51.66}, {"distance_Å": 1.4, "r²SCAN": 39.86, "LDA": 37.49, "PBE0": 39.58, "ωB97M-V": 39.92, "Hartree–Fock": 43.49, "MP2": 39.93, "CCSD(T)": 40.42, "ZBL": 31.75, "Kr–C": 26.68, "Molière": 34.59}, {"distance_Å": 1.5, "r²SCAN": 27.26, "LDA": 25.25, "PBE0": 27.02, "ωB97M-V": 27.28, "Hartree–Fock": 30.48, "MP2": 27.36, "CCSD(T)": 27.77, "ZBL": 22.74, "Kr–C": 18.33, "Molière": 23.28}, {"distance_Å": 1.6, "r²SCAN": 18.54, "LDA": 16.85, "PBE0": 18.35, "ωB97M-V": 18.57, "Hartree–Fock": 21.5, "MP2": 18.73, "CCSD(T)": 19.08, "ZBL": 16.5, "Kr–C": 12.67, "Molière": 15.74}, {"distance_Å": 1.8, "r²SCAN": 7.533, "LDA": 6.329, "PBE0": 7.478, "ωB97M-V": 7.671, "Hartree–Fock": 10.21, "MP2": 7.856, "CCSD(T)": 8.17, "ZBL": 8.999, "Kr–C": 6.126, "Molière": 7.275}, {"distance_Å": 2.0, "r²SCAN": 1.496, "LDA": 0.577, "PBE0": 1.499, "ωB97M-V": 1.614, "Hartree–Fock": 3.785, "MP2": 1.756, "CCSD(T)": 2.051, "ZBL": 5.102, "Kr–C": 3.004, "Molière": 3.404}, {"distance_Å": 2.2, "r²SCAN": -1.783, "LDA": -2.493, "PBE0": -1.742, "ωB97M-V": -1.724, "Hartree–Fock": 0.134, "MP2": -1.589, "CCSD(T)": -1.329, "ZBL": 2.986, "Kr–C": 1.489, "Molière": 1.609}, {"distance_Å": 2.4, "r²SCAN": -3.485, "LDA": -4.029, "PBE0": -3.408, "ωB97M-V": -3.472, "Hartree–Fock": -1.849, "MP2": -3.328, "CCSD(T)": -3.105, "ZBL": 1.792, "Kr–C": 0.744, "Molière": 0.767}], "closest_approach": {"about": "The turning point of a head-on collision with that energy in the centre-of-mass frame, by interpolating each method's energies.", "values": [{"energy_eV": 1, "distance_Å": {"r²SCAN": 2.024, "LDA": 1.98, "PBE0": 2.024, "ωB97M-V": 2.029, "Hartree–Fock": 2.141, "MP2": 2.036, "CCSD(T)": 2.05, "ZBL": 2.638, "Kr–C": 2.315, "Molière": 2.328}, "formulas'_errors_in_%_of_r²SCAN's_distance": {"ZBL": 30.4, "Kr–C": 14.4, "Molière": 15.1}, "of_the_methods_but_Hartree–Fock": {"spread_in_%_of_r²SCAN's_distance": 3.5, "against_ZBL": "all stop the atoms closer together"}}, {"energy_eV": 3, "distance_Å": {"r²SCAN": 1.937, "LDA": 1.9, "PBE0": 1.937, "ωB97M-V": 1.942, "Hartree–Fock": 2.034, "MP2": 1.948, "CCSD(T)": 1.96, "ZBL": 2.198, "Kr–C": 2.0, "Molière": 2.034}, "formulas'_errors_in_%_of_r²SCAN's_distance": {"ZBL": 13.5, "Kr–C": 3.2, "Molière": 5.0}, "of_the_methods_but_Hartree–Fock": {"spread_in_%_of_r²SCAN's_distance": 3.1, "against_ZBL": "all stop the atoms closer together"}}, {"energy_eV": 10, "distance_Å": {"r²SCAN": 1.743, "LDA": 1.715, "PBE0": 1.741, "ωB97M-V": 1.746, "Hartree–Fock": 1.805, "MP2": 1.75, "CCSD(T)": 1.757, "ZBL": 1.764, "Kr–C": 1.665, "Molière": 1.717}, "formulas'_errors_in_%_of_r²SCAN's_distance": {"ZBL": 1.2, "Kr–C": -4.5, "Molière": -1.5}, "of_the_methods_but_Hartree–Fock": {"spread_in_%_of_r²SCAN's_distance": 2.4, "against_ZBL": "all stop the atoms closer together"}}, {"energy_eV": 30, "distance_Å": {"r²SCAN": 1.475, "LDA": 1.456, "PBE0": 1.473, "ωB97M-V": 1.475, "Hartree–Fock": 1.505, "MP2": 1.476, "CCSD(T)": 1.479, "ZBL": 1.417, "Kr–C": 1.369, "Molière": 1.436}, "formulas'_errors_in_%_of_r²SCAN's_distance": {"ZBL": -3.9, "Kr–C": -7.2, "Molière": -2.6}, "of_the_methods_but_Hartree–Fock": {"spread_in_%_of_r²SCAN's_distance": 1.5, "against_ZBL": "all stop the atoms farther apart"}}, {"energy_eV": 100, "distance_Å": {"r²SCAN": 1.157, "LDA": 1.149, "PBE0": 1.157, "ωB97M-V": 1.16, "Hartree–Fock": 1.171, "MP2": 1.161, "CCSD(T)": 1.162, "ZBL": 1.085, "Kr–C": 1.064, "Molière": 1.139}, "formulas'_errors_in_%_of_r²SCAN's_distance": {"ZBL": -6.2, "Kr–C": -8.1, "Molière": -1.6}, "of_the_methods_but_Hartree–Fock": {"spread_in_%_of_r²SCAN's_distance": 1.1, "against_ZBL": "all stop the atoms farther apart"}}, {"energy_eV": 300, "distance_Å": {"r²SCAN": 0.859, "LDA": 0.855, "PBE0": 0.86, "ωB97M-V": 0.861, "Hartree–Fock": 0.866, "MP2": 0.862, "CCSD(T)": 0.863, "ZBL": 0.823, "Kr–C": 0.811, "Molière": 0.881}, "formulas'_errors_in_%_of_r²SCAN's_distance": {"ZBL": -4.2, "Kr–C": -5.7, "Molière": 2.5}, "of_the_methods_but_Hartree–Fock": {"spread_in_%_of_r²SCAN's_distance": 0.8, "against_ZBL": "all stop the atoms farther apart"}}, {"energy_eV": 1000, "distance_Å": {"r²SCAN": 0.593, "LDA": 0.591, "PBE0": 0.593, "ωB97M-V": 0.593, "Hartree–Fock": 0.596, "MP2": 0.595, "CCSD(T)": 0.595, "ZBL": 0.579, "Kr–C": 0.573, "Molière": 0.621}, "formulas'_errors_in_%_of_r²SCAN's_distance": {"ZBL": -2.3, "Kr–C": -3.4, "Molière": 4.7}, "of_the_methods_but_Hartree–Fock": {"spread_in_%_of_r²SCAN's_distance": 0.6, "against_ZBL": "all stop the atoms farther apart"}}, {"energy_eV": 3000, "distance_Å": {"r²SCAN": 0.4005, "LDA": 0.3998, "PBE0": 0.4005, "ωB97M-V": 0.4006, "Hartree–Fock": 0.4013, "MP2": 0.401, "CCSD(T)": 0.401, "ZBL": 0.3991, "Kr–C": 0.3955, "Molière": 0.4151}, "formulas'_errors_in_%_of_r²SCAN's_distance": {"ZBL": -0.4, "Kr–C": -1.3, "Molière": 3.6}, "of_the_methods_but_Hartree–Fock": {"spread_in_%_of_r²SCAN's_distance": 0.3, "against_ZBL": "all stop the atoms farther apart"}}]}, "momentum_transfer_cross_section": {"about": "The classical scattering integral of 1 − cos θ over the impact area, at that energy in the centre-of-mass frame, by our own quadrature. A calculated curve counts only where it's positive, so the pair's attraction is left out. The nuclear stopping is the energy that the moving atom loses to one at rest, integrated over the impact area, and so is that area times half its loss in a head-on collision. It's for the elements' mean masses, and leaves out electronic stopping.", "values": [{"energy_eV": 100, "area_Å²": {"r²SCAN": 4.97, "LDA": 4.89, "PBE0": 4.97, "ωB97M-V": 4.99, "Hartree–Fock": 5.1, "MP2": 4.99, "CCSD(T)": 5.0, "ZBL": 4.35, "Kr–C": 4.16, "Molière": 4.7}, "formulas'_errors_in_%_of_r²SCAN's_area": {"ZBL": -12.5, "Kr–C": -16.3, "Molière": -5.5}, "nuclear_stopping": {"Cl on Cs": {"energy_in_the_laboratory_eV": 127, "eV_Å²": {"r²SCAN": 209.0, "ZBL": 183.0}}, "Cs on Cl": {"energy_in_the_laboratory_eV": 475, "eV_Å²": {"r²SCAN": 785.0, "ZBL": 687.0}}}}, {"energy_eV": 300, "area_Å²": {"r²SCAN": 2.91, "LDA": 2.88, "PBE0": 2.91, "ωB97M-V": 2.92, "Hartree–Fock": 2.96, "MP2": 2.93, "CCSD(T)": 2.93, "ZBL": 2.58, "Kr–C": 2.5, "Molière": 2.92}, "formulas'_errors_in_%_of_r²SCAN's_area": {"ZBL": -11.5, "Kr–C": -14.2, "Molière": 0.4}, "nuclear_stopping": {"Cl on Cs": {"energy_in_the_laboratory_eV": 380, "eV_Å²": {"r²SCAN": 368.0, "ZBL": 326.0}}, "Cs on Cl": {"energy_in_the_laboratory_eV": 1425, "eV_Å²": {"r²SCAN": 1380.0, "ZBL": 1220.0}}}}, {"energy_eV": 1000, "area_Å²": {"r²SCAN": 1.41, "LDA": 1.4, "PBE0": 1.41, "ωB97M-V": 1.42, "Hartree–Fock": 1.43, "MP2": 1.42, "CCSD(T)": 1.42, "ZBL": 1.33, "Kr–C": 1.3, "Molière": 1.54}, "formulas'_errors_in_%_of_r²SCAN's_area": {"ZBL": -5.9, "Kr–C": -8.1, "Molière": 9.0}, "nuclear_stopping": {"Cl on Cs": {"energy_in_the_laboratory_eV": 1267, "eV_Å²": {"r²SCAN": 595.0, "ZBL": 561.0}}, "Cs on Cl": {"energy_in_the_laboratory_eV": 4749, "eV_Å²": {"r²SCAN": 2230.0, "ZBL": 2100.0}}}}, {"energy_eV": 3000, "area_Å²": {"r²SCAN": 0.679, "LDA": 0.676, "PBE0": 0.679, "ωB97M-V": 0.68, "Hartree–Fock": 0.683, "MP2": 0.682, "CCSD(T)": 0.682, "ZBL": 0.662, "Kr–C": 0.649, "Molière": 0.743}, "formulas'_errors_in_%_of_r²SCAN's_area": {"ZBL": -2.6, "Kr–C": -4.4, "Molière": 9.3}, "nuclear_stopping": {"Cl on Cs": {"energy_in_the_laboratory_eV": 3800, "eV_Å²": {"r²SCAN": 858.0, "ZBL": 836.0}}, "Cs on Cl": {"energy_in_the_laboratory_eV": 14247, "eV_Å²": {"r²SCAN": 3220.0, "ZBL": 3130.0}}}}]}, "electronic_states": {"about": "In r²SCAN. The screening is the energy as a share of the bare nuclei's repulsion. The spin is the excess of electrons with one spin over those with the other, or 2S. Where S² is well over S(S + 1), the determinant mixes several spin states, and its spin needn't be the true ground state's. Other methods' spins are given where their lowest configuration's differs. A dipole is positive if the second atom's end is. The next configuration's energy is over the lowest's, and is given only where one that was run lies within 1 eV. It has to differ in its numbers of σ, π, δ or φ electrons, or of doubly filled orbitals.", "values": [{"distance_Å": 0.25, "screening": 0.179, "electrons": "28 σ, 29 π, 12 δ, 3 φ", "S²": 2.02, "highest_filled_level_eV": -3.83, "dipole_D": 2.79, "next_configuration_eV": 0.24, "starts_tried": 22}, {"distance_Å": 0.3, "screening": 0.142, "electrons": "29 σ, 30 π, 12 δ, 1 φ", "S²": 2.93, "highest_filled_level_eV": -3.67, "dipole_D": 1.33, "starts_tried": 20}, {"distance_Å": 0.35, "screening": 0.111, "electrons": "28 σ, 32 π, 12 δ", "spin": 0, "S²": 0.0, "highest_filled_level_eV": -3.83, "dipole_D": -4.79, "next_configuration_eV": 0.88, "starts_tried": 9}, {"distance_Å": 0.4, "screening": 0.0895, "electrons": "28 σ, 32 π, 12 δ", "spin": 0, "S²": 0.0, "highest_filled_level_eV": -3.99, "dipole_D": -4.92, "starts_tried": 8}, {"distance_Å": 0.45, "screening": 0.0733, "electrons": "28 σ, 32 π, 12 δ", "spin": 0, "S²": 0.0, "highest_filled_level_eV": -3.92, "dipole_D": -5.03, "next_configuration_eV": 0.4, "starts_tried": 14}, {"distance_Å": 0.5, "screening": 0.0612, "electrons": "30 σ, 30 π, 12 δ", "S²": 2.01, "highest_filled_level_eV": -3.88, "dipole_D": -3.59, "next_configuration_eV": 0.72, "starts_tried": 15}, {"distance_Å": 0.6, "screening": 0.043, "electrons": "30 σ, 30 π, 12 δ", "S²": 2.01, "highest_filled_level_eV": -3.83, "dipole_D": -0.54, "starts_tried": 16}, {"distance_Å": 0.7, "screening": 0.0304, "electrons": "30 σ, 30 π, 12 δ", "S²": 2.01, "highest_filled_level_eV": -4.02, "dipole_D": 1.61, "starts_tried": 21}, {"distance_Å": 0.8, "screening": 0.0225, "electrons": "30 σ, 30 π, 12 δ", "S²": 2.01, "highest_filled_level_eV": -2.99, "dipole_D": 2.75, "next_configuration_eV": 0.22, "starts_tried": 20}, {"distance_Å": 0.9, "screening": 0.0172, "electrons": "30 σ, 32 π, 10 δ", "highest_filled_level_eV": -4.53, "dipole_D": 0.79, "next_configuration_eV": 0.77, "starts_tried": 19}, {"distance_Å": 1.0, "screening": 0.0132, "electrons": "30 σ, 32 π, 10 δ", "highest_filled_level_eV": -2.89, "dipole_D": 0.43, "next_configuration_eV": 0.66, "starts_tried": 18}, {"distance_Å": 1.1, "screening": 0.0101, "electrons": "30 σ, 32 π, 10 δ", "highest_filled_level_eV": -2.03, "dipole_D": 0.31, "next_configuration_eV": 0.55, "starts_tried": 18}, {"distance_Å": 1.2, "screening": 0.0076, "electrons": "31 σ, 32 π, 9 δ", "highest_filled_level_eV": -2.57, "dipole_D": 0.72, "next_configuration_eV": 0.33, "starts_tried": 19}, {"distance_Å": 1.3, "screening": 0.00563, "electrons": "31 σ, 32 π, 9 δ", "highest_filled_level_eV": -2.23, "dipole_D": 0.82, "spin_in_other_methods": {"LDA": 0, "PBE0": 0, "ωB97M-V": 0, "Hartree–Fock": 0, "MP2": 0, "CCSD(T)": 0}, "next_configuration_eV": 0.28, "starts_tried": 15}, {"distance_Å": 1.4, "screening": 0.00414, "electrons": "32 σ, 32 π, 8 δ", "spin": 0, "S²": 0.0, "highest_filled_level_eV": -2.66, "dipole_D": 0.98, "next_configuration_eV": 0.43, "starts_tried": 13}, {"distance_Å": 1.5, "screening": 0.00304, "electrons": "32 σ, 32 π, 8 δ", "spin": 0, "S²": 0.0, "highest_filled_level_eV": -2.61, "dipole_D": 0.54, "next_configuration_eV": 0.7, "starts_tried": 12}, {"distance_Å": 1.6, "screening": 0.0022, "electrons": "32 σ, 32 π, 8 δ", "spin": 0, "S²": 0.0, "highest_filled_level_eV": -2.53, "dipole_D": 0.09, "next_configuration_eV": 0.78, "starts_tried": 12}, {"distance_Å": 1.8, "screening": 0.00101, "electrons": "32 σ, 32 π, 8 δ", "spin": 0, "S²": 0.0, "highest_filled_level_eV": -2.99, "dipole_D": 0.7, "starts_tried": 8}, {"screening": 0.000222, "electrons": "32 σ, 32 π, 8 δ", "spin": 0, "S²": 0.0, "highest_filled_level_eV": -3.97, "dipole_D": 2.77, "starts_tried": 5}, {"distance_Å": 2.2, "screening": -0.000291, "electrons": "32 σ, 32 π, 8 δ", "spin": 0, "S²": 0.0, "highest_filled_level_eV": -4.75, "dipole_D": 4.75, "starts_tried": 5}, {"distance_Å": 2.4, "screening": -0.000621, "electrons": "32 σ, 32 π, 8 δ", "spin": 0, "S²": 0.0, "highest_filled_level_eV": -5.17, "dipole_D": 6.48, "starts_tried": 5}]}, "convergence_with_the_basis": [{"distance_Å": 0.4, "r²SCAN_eV": {"double_zeta": 3046.5, "triple_zeta": 3010.9, "quadruple_zeta": 3003.9}, "triple_over_quadruple_in_%": 0.2}, {"distance_Å": 0.9, "r²SCAN_eV": {"double_zeta": 262.4, "triple_zeta": 257.1, "quadruple_zeta": 256.5}, "triple_over_quadruple_in_%": 0.3}, {"distance_Å": 1.5, "r²SCAN_eV": {"double_zeta": 27.61, "triple_zeta": 27.26, "quadruple_zeta": 27.16}, "triple_over_quadruple_in_%": 0.4}, {"distance_Å": 2.0, "r²SCAN_eV": {"double_zeta": 1.565, "triple_zeta": 1.496, "quadruple_zeta": 1.466}, "triple_over_quadruple_in_%": 2.1}], "against_VASP": {"about": "How close VASP's PAW files can come. These are other runs than those above: r²SCAN without spin and with Fermi smearing of 0.3 eV, for the pair and its atoms, so that both codes treat spin and occupations alike. The values are free energies. VASP had its PBE-made files, a cubic box of 11 Å and the stated cutoff. Its error is against PySCF with all electrons, and includes those of its frozen cores, its overlapping spheres, its cutoff and its box, and that of PySCF's basis. The box's reached 3.5% in tests with Cs, at 3 eV. VASP's error is given as a percentage only where the all-electron repulsion is over 3 eV. A null is a run that didn't converge or finish, as VASP's may not where its spheres overlap far.", "values": [{"distance_Å": 0.9, "all_electrons_eV": 257.6, "VASP_eV": {"Cl and Cs_sv at 400 eV": 282.9, "Cl_h and Cs_sv_GW at 900 eV": 244.0}, "error_in_%": {"Cl and Cs_sv at 400 eV": 9.8, "Cl_h and Cs_sv_GW at 900 eV": -5.3}}, {"distance_Å": 1.0, "all_electrons_eV": 178.1, "VASP_eV": {"Cl and Cs_sv at 400 eV": 199.0, "Cl_h and Cs_sv_GW at 900 eV": 180.9}, "error_in_%": {"Cl and Cs_sv at 400 eV": 11.7, "Cl_h and Cs_sv_GW at 900 eV": 1.6}}, {"distance_Å": 1.1, "all_electrons_eV": 123.8, "VASP_eV": {"Cl and Cs_sv at 400 eV": 137.8, "Cl_h and Cs_sv_GW at 900 eV": 129.6}, "error_in_%": {"Cl and Cs_sv at 400 eV": 11.3, "Cl_h and Cs_sv_GW at 900 eV": 4.7}}, {"distance_Å": 1.2, "all_electrons_eV": 85.49, "VASP_eV": {"Cl and Cs_sv at 400 eV": 94.49, "Cl_h and Cs_sv_GW at 900 eV": 90.67}, "error_in_%": {"Cl and Cs_sv at 400 eV": 10.5, "Cl_h and Cs_sv_GW at 900 eV": 6.1}}, {"distance_Å": 1.3, "all_electrons_eV": 58.54, "VASP_eV": {"Cl and Cs_sv at 400 eV": 64.42, "Cl_h and Cs_sv_GW at 900 eV": 62.85}, "error_in_%": {"Cl and Cs_sv at 400 eV": 10.0, "Cl_h and Cs_sv_GW at 900 eV": 7.4}}, {"distance_Å": 1.4, "all_electrons_eV": 40.03, "VASP_eV": {"Cl and Cs_sv at 400 eV": 43.91, "Cl_h and Cs_sv_GW at 900 eV": 43.24}, "error_in_%": {"Cl and Cs_sv at 400 eV": 9.7, "Cl_h and Cs_sv_GW at 900 eV": 8.0}}, {"distance_Å": 1.5, "all_electrons_eV": 27.48, "VASP_eV": {"Cl and Cs_sv at 400 eV": 30.03, "Cl_h and Cs_sv_GW at 900 eV": 29.46}, "error_in_%": {"Cl and Cs_sv at 400 eV": 9.3, "Cl_h and Cs_sv_GW at 900 eV": 7.2}}, {"distance_Å": 1.6, "all_electrons_eV": 18.77, "VASP_eV": {"Cl and Cs_sv at 400 eV": 20.48, "Cl_h and Cs_sv_GW at 900 eV": 19.77}, "error_in_%": {"Cl and Cs_sv at 400 eV": 9.1, "Cl_h and Cs_sv_GW at 900 eV": 5.3}}, {"distance_Å": 1.8, "all_electrons_eV": 7.845, "VASP_eV": {"Cl and Cs_sv at 400 eV": 8.674, "Cl_h and Cs_sv_GW at 900 eV": 8.013}, "error_in_%": {"Cl and Cs_sv at 400 eV": 10.6, "Cl_h and Cs_sv_GW at 900 eV": 2.1}}, {"distance_Å": 2.0, "all_electrons_eV": 1.831, "VASP_eV": {"Cl and Cs_sv at 400 eV": 2.269, "Cl_h and Cs_sv_GW at 900 eV": 1.901}}, {"distance_Å": 2.2, "all_electrons_eV": -1.445, "VASP_eV": {"Cl and Cs_sv at 400 eV": -1.183, "Cl_h and Cs_sv_GW at 900 eV": -1.357}}]}, "run_times": ["a free atom's levels in PySCF, in r²SCAN and then Hartree–Fock, to choose its frozen core, 2 runs (1 atoms): 2 to 6 s each on 16 vCPUs (AMD EPYC).", "all-electron runs of a free atom in PySCF: a search of its configurations in r²SCAN, and then LDA, PBE0, ωB97M-V, Hartree–Fock, MP2 and CCSD(T), 2 runs (1 atoms): 6 to 116 s each on 16 vCPUs (AMD EPYC).", "all-electron runs of the pair at each distance in PySCF: a search of its configurations in r²SCAN, and then LDA, PBE0, ωB97M-V, Hartree–Fock, MP2 and CCSD(T) (2 atoms): 2,477 s on 32 vCPUs (AMD EPYC).", "a search of the pair's configurations, in all-electron Hartree–Fock in PySCF (2 atoms): 1,022 s on 16 vCPUs (AMD EPYC).", "all-electron r²SCAN single points without spin in PySCF, of the pair and its atoms (2 atoms): 105 s on 16 vCPUs (Intel Xeon)."]}